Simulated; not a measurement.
{"molecule": "TiF(NMe2)", "what": "The cross section and rate for the ionisation of (dimethylamido)fluorotitanium by electrons, with its polarisability, in the gas", "formula": "C2H6FNTi", "ligands": {"NMe2": "dimethylamido"}, "about": "Each species is calculated as one molecule in vacuum, in its lowest form found. Molecules are chosen to fill series, and some have never been made.", "series": ["The ions of MF(NMe2), in the gas", "The ions of Ti(NMe2)X, in the gas", "The ions of TiFX, in the gas", "The ions of TiFₙ(NMe2), in the gas", "The ions of TiF₂₋ₙ(NMe2)ₙ, in the gas", "The ions of TiF(NMe2)ₙ, in the gas"], "method": {"structure": "The lowest form found of the neutral, a triplet, from starts that the learned potential OrbMol-v2 proposed. It was relaxed in ωB97X-D3(BJ), in PySCF.", "cross_section": "The binary-encounter-Bethe (BEB) model of Kim and Rudd (Phys. Rev. A 50, 3954), a formula with no fitted constant, on the binding and kinetic energies of Hartree–Fock orbitals from PySCF 2.15.1. Those are in def2-TZVP. The level with the largest share (99%) of the orbital that ωB97X-D3(BJ)'s ion lacks is moved to ωB97M-V's vertical ionisation energy, as is any that lies above that, and the others keep Hartree–Fock's energies, which are often too deep. The rates depend strongly on those levels, so they're rougher than the peak. It's the total over all the ions that a collision gives, but leaves out excitation followed by autoionisation. Orbitals of like energies are listed together. Atoms beyond Ne have that basis uncontracted, and SBKJC core potentials, after Huo and Kim (Chem. Phys. Lett. 319, 576). Ionisation from those cores is left out.", "on_G₀W₀'s_levels": "The same sum, on ωB97X-D3(BJ)'s orbitals in that basis, with their binding energies from PySCF's G₀W₀ (density-fitted, by analytic continuation), and with no level moved. Each estimates a band of the photoelectron spectrum, without spin–orbit coupling, though beyond about 20 eV a real band often breaks up into satellites. Levels that DFT puts deeper than 40 eV only keep DFT's energies, and are marked so. A level's make-up is Löwdin's, in the free atoms' orbitals. Each spin has levels of its own, which only roughly stand for the ion's multiplets.", "dipole_and_polarisability": "ωB97M-V without its VV10 term, in PySCF, with all electrons in x2c-TZVPPall and diffuse functions. The polarisability is the electronic part alone, from the dipole in small static fields."}, "checks_against_measurements": ["On 1 measured peak cross section of a transition metal's compound, BEB on Hartree–Fock's levels is off by 0.30 Å² (2.0%), but that is too few to judge. BEB on G₀W₀'s levels is off by 9.7%.", "The rates, and the cross sections away from the peak, aren't checked.", "On 23 measured first photoelectron bands of transition metals' compounds (mostly closed shells), G₀W₀ is off by a mean of 0.25 eV (2.6%) and at most 0.7 eV, which passes the limit of 5% that was set beforehand. Their deeper levels aren't checked.", "On 16 measured polarisabilities (of hydrides, halides, three metallocenes and OsO4), ωB97M-V is off by a mean of 0.31 Å³ (3.6%), which passes the limit of 6% that was set beforehand, as do its trends. It had no case like this one, so this counts as unchecked."], "vertical_ionisation_energy_eV": {"ωB97M-V": 6.64, "PBE0-D3(BJ)": 6.67, "r²SCAN-D4": 6.67, "B2GP-PLYP-D3(BJ)": 6.67, "CCSD(T)": 6.67}, "Hartree–Fock_orbitals_[binding_eV,kinetic_eV,electrons]": [[7.7, 45.3, 1, "moved to the ionisation energy"], [9.2, 40.0, 1], [9.6, 41.3, 1], [11.7, 94.3, 1], [12.3, 45.1, 1], [12.5, 56.4, 1], [14.2, 34.5, 2], [14.9, 27.5, 2], [15.7, 79.1, 4], [16.1, 67.2, 2], [16.5, 46.1, 2], [16.9, 26.2, 2], [17.4, 34.8, 2], [22.5, 40.4, 2], [26.1, 36.8, 2], [32.0, 47.3, 2], [40.0, 106.8, 2], [47.6, 65.7, 2], [48.8, 64.2, 1], [51.3, 65.2, 3], [78.3, 36.9, 1], [81.1, 37.0, 1], [306.2, 436.0, 4], [422.3, 601.9, 2], [713.2, 1013.4, 2]], "BEB_cross_section_Å²": {"8 eV": 0.188, "10 eV": 0.532, "12 eV": 1.03, "15 eV": 1.93, "20 eV": 4.22, "30 eV": 7.85, "50 eV": 11.0, "70 eV": 12.0, "100 eV": 11.9, "200 eV": 9.9, "500 eV": 6.03, "1000 eV": 3.72}, "its_peak": {"eV": 83, "Å²": 12.1}, "BEB_rate_coefficient_for_Maxwellian_electrons_m³_per_s": {"kT = 2 eV": {"value": 6.6e-16, "with_the_methods'_highest_and_lowest_ionisation_energies": [6.5e-16, 6.6e-16]}, "kT = 3 eV": {"value": 3.5e-15, "with_the_methods'_highest_and_lowest_ionisation_energies": [3.4e-15, 3.5e-15]}, "kT = 5 eV": {"value": 1.8e-14, "with_the_methods'_highest_and_lowest_ionisation_energies": [1.7e-14, 1.8e-14]}, "kT = 10 eV": {"value": 8.2e-14, "with_the_methods'_highest_and_lowest_ionisation_energies": [8.2e-14, 8.2e-14]}}, "on_G₀W₀'s_levels": {"G₀W₀_levels_[binding_eV,kinetic_eV,electrons,make-up]": [[6.7, 50.6, 1, "46% Ti 4s, 46% Ti 3d"], [7.8, 101.0, 1, "92% Ti 3d"], [8.7, 43.8, 2, "66% N 2p"], [11.3, 50.3, 2, "45% N 2p"], [13.4, 53.2, 2, "38% F 2p, 32% C 2p"], [13.5, 80.5, 2, "93% F 2p"], [13.6, 62.0, 2, "53% F 2p"], [13.9, 83.5, 2, "85% F 2p"], [14.2, 28.1, 2, "59% C 2p, 38% H 1s"], [15.4, 35.6, 2, "48% C 2p, 28% N 2p"], [15.8, 26.6, 2, "53% C 2p, 26% H 1s"], [16.1, 30.6, 2, "48% C 2p, 24% H 1s"], [20.2, 41.6, 2, "32% H 1s, 23% C 2p"], [23.2, 38.1, 2, "47% C 2s, 31% H 1s"], [27.4, 48.0, 2, "41% N 2s, 28% C 2s"], [34.2, 108.5, 2, "90% F 2s"], [42.3, 64.4, 3, "98% Ti 3p", "DFT's"], [43.9, 64.7, 3, "98% Ti 3p", "DFT's"], [67.5, 36.6, 1, "98% Ti 3s", "DFT's"], [69.0, 36.7, 1, "98% Ti 3s", "DFT's"], [280.3, 435.5, 4, "99% C 1s", "DFT's"], [391.6, 601.4, 2, "100% N 1s", "DFT's"], [671.8, 1012.9, 2, "100% F 1s", "DFT's"]], "BEB_cross_section_Å²": {"8 eV": 0.162, "10 eV": 0.694, "12 eV": 1.35, "15 eV": 2.58, "20 eV": 5.41, "30 eV": 9.49, "50 eV": 13.0, "70 eV": 13.9, "100 eV": 13.8, "200 eV": 11.3, "500 eV": 6.86, "1000 eV": 4.21}, "its_peak": {"eV": 80, "Å²": 14.0}, "BEB_rate_coefficient_for_Maxwellian_electrons_m³_per_s": {"kT = 2 eV": 8.1e-16, "kT = 3 eV": 4.4e-15, "kT = 5 eV": 2.2e-14, "kT = 10 eV": 1e-13}, "agreement": "Its first level, at 6.75 eV, is 2% above ωB97M-V's vertical ionisation energy. Its peak is 16% above that on Hartree–Fock's levels, and its rate at kT = 3 eV is 27% above theirs."}, "in_ωB97M-V": {"dipole_moment_D": 3.31, "mean_polarisability_Å³": 13.4}, "atoms_in_ωB97X-D3(BJ)_Å": "Ti 0.000 0.000 0.000; F -1.717 -0.272 0.544; C 2.295 0.244 -1.320; N 0.951 -0.214 -1.623; C 0.781 -0.647 -2.987; H 3.049 -0.544 -1.453; H 2.590 1.113 -1.925; H 2.369 0.567 -0.262; H -0.248 -0.978 -3.146; H 0.992 0.164 -3.699; H 1.450 -1.485 -3.232", "run_times": ["ωB97X-D3(BJ) relaxations of a neutral species, with its vibrations, and its single points in four functionals and with spin–orbit coupling, and its ions at that structure, its Hartree–Fock orbitals and its dipole in small fields, in PySCF (11 atoms): 2,726 s on 4 vCPUs (AMD EPYC).", "ωB97X-D3(BJ) single points of a neutral and its cation, with the neutral's Hartree–Fock orbitals and G0W0 levels, in PySCF (11 atoms): 162 s on 4 vCPUs (Intel Xeon)."]}